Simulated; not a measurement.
{"material": "amorphous SiO₂/largely crystalline HfO₂ with an oxide layer of Sc", "family": "dipole layers between amorphous silica and largely crystalline hafnia", "design": {"dopant": "Sc", "codopant": null, "share": 50}, "added_cations_1e14_per_cm2": {"Sc": 7.26}, "method": "Learned potentials made this structure. NEP89 quenched the two films, and PET-MAD relaxed them, and then, with every mass set to 25 u, melted the middle of the stack at 5000 K, held it at 3200 K for 4.5 ps, cooled it to 1400 K in 9 ps and then to 100 K, and relaxed it. r²SCAN at 500 eV (PAW, Γ point, dipole correction) then relaxed it for up to 12 steps, towards 0.12 eV/Å. Atoms tagged 0 stayed where the potentials put them, and those tagged 2 moved as one body. The undoped stacks' and crystalline oxides' values were calculated beforehand in the DFT code, with the same PAW files. A threshold shift is the vacuum step of a blank, which is the same stack with a layer of HfO₂, less this stack's.", "check_against_measurements": "This method missed its check: for six elements, differences between mean shifts were 0.32 V off, where 0.25 was allowed and predicting no change gives 0.44. That supports a large change's direction, and not its size. The other quantities are unchecked. Measured with Sc alone, in other stacks: −0.05 V for a whole film of its oxide, with fixed charge taken out (Adachi et al., ECS Transactions 11(4), 157, 2007).", "limits": "There is no silicon channel, gate metal or fixed charge, and the layer was put at the interface by hand. The potentials have no explicit long-range electrostatics. PET-MAD's energies favour large dipoles more than r²SCAN's do, so it probably exaggerates differences between layers. The slab's free faces can set its gap. The melt's height is fixed by an assumed volume for each oxide, which the added thickness mostly repeats.", "note": "This is one small glass. Its step scatters from glass to glass by 0.6 to 1.2 V, depending on the layer, so only the mean of many is a prediction. A state's shares are as the DFT code divides it among the atoms, and another division would give other shares.", "zero_of_the_shifts": "The blank only adds HfO₂ to HfO₂, which should shift nothing, yet its vacuum step lies 0.26 ± 0.05 V from that of the stack with no layer, for an unknown cause. So the zero of these shifts is unsure by about that much, and those from the blank were mostly more negative than the measured ones. This layer's mean shift is negative from the blank and positive from the stack with no layer, so the calculation doesn't show which way it moves a threshold.", "threshold_shift_of_all_cells_V": {"mean": -0.062, "standard_error": 0.065, "cells": 127, "mean_from_the_stack_with_no_layer": 0.209}, "r2SCAN": {"vacuum_step_hafnia_less_silica_eV": -0.984, "slab_gap_eV": 4.047, "highest_filled_state_shares": {"O": 0.95, "Si": 0.0, "Hf": 0.05, "Sc": 0.0}, "lowest_empty_state_shares": {"O": 0.24, "Si": 0.01, "Hf": 0.04, "Sc": 0.71}, "threshold_shift_V": -0.575, "largest_force_left_eV_per_angstrom": 0.093, "dopants": {"Sc": {"effective_coordination_number": 4.8, "oxygen_bond_angstrom": 2.071, "share_of_its_oxygens_on_Si": 0.45, "share_of_its_oxygens_on_Hf": 0.61}}, "Si_O_Si_bridges": 42, "oxygens_on_one_Si": 12, "O_O_bonds": 0}, "structure_from_the_learned_potentials": {"cell_angstrom": [10.5, 10.5, 29.0], "elements": "O O Si O O O O Si Si O O Si O O O Si O O Si Si Si O O Si O O O Si O O Si Si O O O O O Si Si O O O Si Si O O Si O O Si O O O O O O O O O Si O Si Si O O O O Si Si O O Si O Hf O Hf O Hf Hf O O Hf Hf O O O O Hf O O O O O O O Hf O Hf O Hf O Hf O O Hf O O Hf O O O Hf O Hf O O O O O Hf O O O Hf O O O O Hf Hf O Hf Hf Hf O O O Hf O O O O O Hf O Sc O O O Sc O O Sc O O Sc O O Sc Sc Sc O O Sc", "tags": "01110100010100111001001000001100110001001010111011101010000110101111011111221112112122221122211211111212211122222222111112111212122112122221122211111111111111111111", "positions_angstrom": [[2.293, 9.936, 7.458], [7.885, 0.573, 10.138], [3.936, 6.132, 11.928], [4.354, 4.872, 12.936], [10.026, 10.475, 7.663], [9.387, 7.809, 11.865], [7.614, 9.796, 6.355], [3.198, 8.731, 6.864], [0.568, 2.601, 8.931], [2.946, 2.647, 13.21], [9.346, 1.275, 5.566], [2.603, 1.011, 13.117], [1.461, 1.271, 8.939], [9.196, 4.045, 5.698], [5.513, 2.493, 12.986], [6.446, 6.167, 10.08], [7.288, 9.385, 12.444], [6.15, 9.936, 8.51], [1.002, 10.329, 8.358], [8.125, 4.294, 11.939], [3.392, 6.002, 7.74], [3.493, 7.612, 8.017], [7.305, 6.826, 13.092], [0.441, 7.893, 6.064], [5.853, 1.203, 6.548], [0.282, 7.858, 7.705], [1.754, 5.787, 7.807], [6.083, 5.442, 7.006], [7.331, 7.443, 10.491], [5.416, 0.369, 11.02], [0.398, 6.431, 8.516], [9.341, 2.633, 6.487], [7.033, 4.792, 10.837], [3.928, 3.257, 10.858], [2.081, 8.043, 5.792], [0.166, 2.857, 7.389], [4.703, 9.292, 6.382], [2.979, 4.279, 10.013], [6.062, 10.117, 6.894], [10.09, 9.16, 5.482], [1.244, 1.165, 14.052], [6.029, 2.026, 9.009], [0.571, 5.581, 14.496], [9.2, 10.286, 6.258], [0.817, 9.585, 9.829], [1.517, 3.719, 9.619], [0.906, 10.195, 11.332], [9.614, 5.577, 7.92], [10.072, 0.69, 11.674], [4.242, 3.308, 12.446], [9.702, 2.466, 9.71], [6.267, 6.156, 8.449], [3.634, 7.375, 12.864], [4.55, 5.86, 6.539], [2.177, 0.705, 11.589], [10.116, 6.56, 5.552], [7.469, 5.895, 6.232], [5.995, 3.833, 7.01], [8.076, 2.392, 7.467], [6.284, 0.558, 9.712], [3.864, 0.169, 13.704], [9.087, 5.544, 6.343], [8.981, 1.52, 10.763], [3.85, 4.76, 8.71], [1.112, 9.076, 12.444], [2.692, 5.517, 11.05], [5.023, 6.406, 10.789], [10.263, 6.501, 11.597], [6.465, 2.39, 7.492], [8.463, 2.682, 11.794], [0.423, 6.591, 10.111], [7.757, 7.942, 12.009], [5.965, 6.97, 19.064], [8.203, 10.477, 19.406], [4.594, 0.385, 21.508], [8.086, 1.647, 23.087], [2.084, 5.95, 15.024], [9.509, 7.912, 16.844], [4.278, 9.485, 15.636], [6.332, 2.798, 23.516], [3.687, 3.549, 15.77], [4.165, 5.544, 15.749], [9.832, 4.233, 21.985], [5.096, 2.182, 18.408], [4.593, 5.635, 21.503], [9.839, 0.357, 23.461], [1.082, 0.39, 21.504], [4.588, 6.895, 23.084], [7.836, 4.794, 17.679], [4.665, 9.823, 17.549], [9.842, 8.048, 23.514], [8.089, 8.363, 21.701], [4.591, 8.362, 21.696], [4.278, 5.072, 17.67], [6.36, 4.433, 19.822], [4.587, 1.647, 23.087], [6.328, 9.824, 19.794], [3.147, 2.999, 17.983], [9.93, 9.5, 19.906], [6.913, 3.071, 18.179], [9.742, 4.78, 19.814], [1.084, 1.648, 23.086], [0.314, 3.985, 14.334], [1.083, 3.114, 21.694], [1.085, 6.898, 23.081], [2.892, 9.477, 19.843], [2.273, 9.199, 15.281], [1.075, 5.265, 19.129], [6.342, 0.357, 23.459], [4.586, 3.109, 21.692], [2.835, 5.605, 23.446], [9.839, 9.485, 21.988], [8.082, 5.641, 21.504], [2.834, 4.228, 21.982], [8.083, 3.114, 21.696], [1.077, 5.638, 21.501], [2.797, 1.54, 19.217], [2.91, 4.306, 19.791], [8.342, 7.681, 18.559], [7.98, 0.34, 15.645], [2.553, 6.888, 19.366], [2.836, 8.045, 23.512], [0.582, 9.351, 17.536], [4.343, 0.369, 19.317], [1.472, 4.119, 17.556], [6.337, 5.605, 23.46], [7.777, 10.0, 17.498], [6.336, 8.047, 23.518], [4.321, 5.943, 19.468], [6.342, 9.48, 21.99], [8.094, 0.39, 21.506], [1.189, 8.584, 19.238], [7.924, 5.83, 19.334], [6.335, 4.232, 21.987], [8.178, 1.868, 19.014], [9.834, 2.799, 23.514], [2.836, 0.356, 23.454], [8.088, 6.895, 23.088], [2.835, 2.797, 23.512], [9.737, 1.518, 15.592], [9.887, 6.362, 15.332], [1.088, 8.365, 21.69], [9.832, 5.606, 23.456], [2.839, 9.481, 21.987], [7.584, 7.567, 16.165], [0.823, 0.092, 15.936], [2.138, 1.564, 16.613], [4.64, 7.564, 15.936], [7.754, 1.388, 13.882], [6.47, 8.349, 17.724], [6.014, 4.998, 15.26], [0.311, 6.918, 18.236], [6.016, 0.293, 12.919], [7.045, 2.205, 16.316], [0.694, 6.355, 12.985], [6.555, 3.111, 14.613], [9.53, 9.445, 15.475], [9.486, 5.088, 11.619], [9.683, 2.155, 13.769], [7.664, 6.114, 14.831], [1.914, 2.943, 15.253], [6.111, 10.104, 15.015], [7.963, 4.238, 13.588], [1.999, 7.959, 13.727]]}, "structure_after_r2SCAN": {"cell_angstrom": [10.5, 10.5, 29.0], "elements": "O O Si O O O O Si Si O O Si O O O Si O O Si Si Si O O Si O O O Si O O Si Si O O O O O Si Si O O O Si Si O O Si O O Si O O O O O O O O O Si O Si Si O O O O Si Si O O Si O Hf O Hf O Hf Hf O O Hf Hf O O O O Hf O O O O O O O Hf O Hf O Hf O Hf O O Hf O O Hf O O O Hf O Hf O O O O O Hf O O O Hf O O O O Hf Hf O Hf Hf Hf O O O Hf O O O O O Hf O Sc O O O Sc O O Sc O O Sc O O Sc Sc Sc O O Sc", "tags": "01110100010100111001001000001100110001001010111011101010000110101111011111221112112122221122211211111212211122222222111112111212122112122221122211111111111111111111", "positions_angstrom": [[2.293, 9.936, 7.458], [7.854, 0.514, 10.099], [3.885, 6.107, 11.935], [4.217, 4.82, 12.955], [10.026, 10.475, 7.663], [9.281, 7.683, 11.934], [7.614, 9.796, 6.355], [3.198, 8.731, 6.864], [0.568, 2.601, 8.931], [2.818, 2.575, 13.13], [9.346, 1.275, 5.566], [2.526, 0.946, 13.097], [1.461, 1.271, 8.939], [9.196, 4.045, 5.698], [5.402, 2.424, 12.953], [6.397, 6.117, 10.075], [7.217, 9.334, 12.348], [6.15, 9.936, 8.51], [1.002, 10.329, 8.358], [8.033, 4.196, 11.846], [3.392, 6.002, 7.74], [3.493, 7.612, 8.017], [7.077, 6.769, 13.01], [0.441, 7.893, 6.064], [5.853, 1.203, 6.548], [0.282, 7.858, 7.705], [1.754, 5.787, 7.807], [6.083, 5.442, 7.006], [7.318, 7.371, 10.447], [5.34, 0.347, 10.965], [0.398, 6.431, 8.516], [9.341, 2.633, 6.487], [6.921, 4.694, 10.767], [3.885, 3.252, 10.838], [2.081, 8.043, 5.792], [0.166, 2.857, 7.389], [4.703, 9.292, 6.382], [2.956, 4.283, 9.999], [6.062, 10.117, 6.894], [10.09, 9.16, 5.482], [1.15, 1.031, 14.001], [6.029, 2.026, 9.009], [0.404, 5.387, 14.394], [9.2, 10.286, 6.258], [0.783, 9.551, 9.791], [1.49, 3.736, 9.605], [0.857, 10.104, 11.31], [9.614, 5.577, 7.92], [10.02, 0.613, 11.652], [4.128, 3.249, 12.438], [9.707, 2.409, 9.708], [6.267, 6.156, 8.449], [3.547, 7.337, 12.881], [4.55, 5.86, 6.539], [2.127, 0.59, 11.571], [10.116, 6.56, 5.552], [7.469, 5.895, 6.232], [5.995, 3.833, 7.01], [8.076, 2.392, 7.467], [6.254, 0.551, 9.697], [3.781, 0.101, 13.678], [9.087, 5.544, 6.343], [8.948, 1.453, 10.722], [3.85, 4.76, 8.71], [1.001, 8.943, 12.378], [2.66, 5.528, 11.016], [4.996, 6.393, 10.822], [10.15, 6.407, 11.547], [6.465, 2.39, 7.492], [8.386, 2.593, 11.737], [0.374, 6.59, 10.106], [7.656, 7.869, 11.979], [5.776, 6.664, 18.916], [8.047, 10.174, 19.234], [4.41, 0.049, 21.317], [7.902, 1.311, 22.896], [1.909, 5.731, 14.951], [9.309, 7.73, 16.72], [4.194, 9.213, 15.463], [6.148, 2.462, 23.325], [3.481, 3.302, 15.662], [4.016, 5.271, 15.606], [9.648, 3.896, 21.793], [4.941, 1.854, 18.216], [4.409, 5.299, 21.311], [9.655, 0.02, 23.27], [0.898, 0.054, 21.312], [4.404, 6.558, 22.893], [7.666, 4.483, 17.5], [4.556, 9.551, 17.367], [9.657, 7.712, 23.323], [7.905, 8.027, 21.51], [4.406, 8.025, 21.504], [4.128, 4.776, 17.53], [6.185, 4.101, 19.641], [4.402, 1.311, 22.896], [6.165, 9.504, 19.581], [3.024, 2.696, 17.897], [9.748, 9.175, 19.722], [6.759, 2.762, 18.027], [9.564, 4.468, 19.616], [0.899, 1.311, 22.894], [0.131, 3.795, 14.211], [0.899, 2.778, 21.503], [0.901, 6.562, 22.89], [2.733, 9.161, 19.639], [2.176, 9.007, 15.174], [0.877, 4.973, 18.924], [6.158, 0.02, 23.267], [4.402, 2.773, 21.501], [2.651, 5.269, 23.255], [9.654, 9.148, 21.796], [7.897, 5.304, 21.312], [2.65, 3.892, 21.79], [7.899, 2.777, 21.505], [0.893, 5.302, 21.31], [2.681, 1.276, 19.17], [2.704, 4.014, 19.609], [8.141, 7.365, 18.427], [7.88, 0.088, 15.483], [2.358, 6.582, 19.17], [2.652, 7.709, 23.321], [0.425, 9.089, 17.387], [4.185, 0.053, 19.152], [1.299, 3.83, 17.34], [6.152, 5.269, 23.269], [7.775, 9.644, 17.314], [6.152, 7.71, 23.326], [4.128, 5.662, 19.299], [6.157, 9.144, 21.798], [7.91, 0.053, 21.314], [1.014, 8.277, 19.069], [7.74, 5.516, 19.156], [6.15, 3.896, 21.795], [8.023, 1.562, 18.853], [9.649, 2.463, 23.323], [2.652, 0.02, 23.263], [7.903, 6.559, 22.897], [2.651, 2.46, 23.321], [9.63, 1.301, 15.495], [9.707, 6.174, 15.195], [0.904, 8.028, 21.499], [9.648, 5.27, 23.265], [2.655, 9.144, 21.796], [7.409, 7.363, 16.031], [0.708, -0.135, 15.831], [1.981, 1.312, 16.584], [4.522, 7.286, 15.829], [7.672, 1.227, 13.76], [6.281, 8.066, 17.598], [5.884, 4.746, 15.18], [0.105, 6.639, 18.064], [5.909, 0.202, 12.853], [6.912, 1.9, 16.186], [0.587, 6.166, 12.901], [6.535, 2.929, 14.523], [9.431, 9.214, 15.272], [9.368, 5.004, 11.465], [9.642, 1.93, 13.662], [7.47, 5.945, 14.697], [1.636, 2.812, 15.36], [6.028, 9.86, 14.868], [7.836, 4.173, 13.474], [1.823, 7.783, 13.664]]}, "run_times": ["melt and quench of 2 cells with the learned potential PET-MAD, 64 runs (164 atoms): 3,988 to 5,623 s each on 4 vCPUs (AMD EPYC).", "r²SCAN relaxation, 127 runs (164 atoms): 100 to 1,087 s each on 16 vCPUs (AMD EPYC, Intel Xeon).", "HSE06 single point, 4 runs (164 atoms): 388 to 533 s each on 16 vCPUs (AMD EPYC)."]}